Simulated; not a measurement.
{"formula": "TmZn", "space_group": "Pm-3m", "property": "the bulk modulus, at the volume where the RPA's energy is least", "method": {"name": "the RPA on the bulk modulus, starting from the crystal as relaxed in r²SCAN", "program": "our DFT code", "in_general": "Exact exchange plus correlation in the random-phase approximation (RPA), on r²SCAN's orbitals, at five volumes, without vibrations. The ground state's own method gives the curve's shape. Against measurements listed by Goldzak et al. (2022) and Levämäki et al. (2014), it missed on average by 2% for seven simple insulators, 4% for ten nonmagnetic transition metals and 7% for five soft metals. r²SCAN missed by 3, 8 and 6%. VASP gives the exchange and correlation energies, or our DFT code for a soft metal, and in a check the other repeats them. Our own scripts choose the cells, combine and extrapolate the runs, and fit the curve.", "caveats": ["The error is judged from the energies' scatter and their changes with the settings, and from the error of the volume, on which a modulus depends steeply. It leaves out the RPA's own error.", "Our PAW files hold the 4f electrons of Tm in the core, as those of a trivalent ion, so its 4f moments and levels are left out unless a method treats that shell by name."]}, "notes": ["Our DFT code calculated the energy by the RPA, with exact exchange, on r²SCAN's orbitals, at 17.38, 19.21, 21.23, 23.46 and 25.93 Å³ per atom.", "The error is judged from the energies' scatter and their changes with the settings, and from the error of the volume, on which a modulus depends steeply. It leaves out the RPA's own error. The calculations went as far as 216 k-points."], "caution": "Some of these results are doubtful; see the notes after them.", "structure": {"cell": {"a": 3.489}, "sites": [["Tm", "1a", 0, 0, 0], ["Zn", "1b", 0.5, 0.5, 0.5]], "relaxed_in": "r²SCAN", "starting_structure": "a measured one from the Crystallography Open Database"}, "values": {"bulk_modulus_by_the_RPA_in_GPa": null}, "notes_on_the_results": {"notes": ["Bulk modulus by the RPA: 70 ± 17 GPa, at zero pressure and without vibrations. That is at 21.35 Å³ per atom, where its energy is least.", "This result is too unsure to count as a result, since its error is over 15% of the modulus.", "From the same cells r²SCAN gives 72 GPa, at its own 21.23 Å³ per atom. The two methods' own moduli differ by no more than the error, so this doesn't settle which is the larger.", "At those volumes the RPA's energy lies 225, 54, 0, 39 and 153 meV per atom above the lowest of them, and r²SCAN's figures are 219, 51, 0, 45 and 167.", "r²SCAN's curve is scaled and tilted to fit the RPA's energies, which scatter about it by 0.9 meV per atom. The symmetry is kept, so nothing here tests whether the crystal is stable.", "Our DFT code freezes the 4f shell here. In our tests with VASP that tilted the RPA's energy with the volume, and the error allows for as much."], "on_the_method": {"caveats": ["Our DFT code freezes the 4f shell here. In our tests with VASP that tilted the RPA's energy with the volume, and the error allows for as much."]}}, "run_times": {"this_calculation": ["Our DFT code, r²SCAN relaxation in a fixed cell, 5 runs (2 atoms, 5,324 k-points, 1 step): 3 to 10 s each on 4 vCPUs, summing to 27 s.", "Our DFT code, RPA@r²SCAN total energy at reduced cutoffs with its ground state, 10 runs (2 atoms, 200 eV response cutoff): from 38 s (4×4×4 k-mesh, 79 empty bands) to 11 min (6×6×6 k-mesh, 107 empty bands) on 16 vCPUs, summing to 45 min.", "Our DFT code, r²SCAN single point, 5 runs (2 atoms, 800 eV cutoff): from 3 s (15×15×15 k-mesh) to 6 s (16×16×16 k-mesh) on 4 vCPUs (AMD EPYC), summing to 22 s.", "Our DFT code, RPA@r²SCAN total energy with its ground state, 5 runs (2 atoms, 4×4×4 k-mesh, 400 eV response cutoff): from 48 s (223 empty bands) to 4.3 min (333 empty bands) on 16 vCPUs, summing to 11 min.", "Together these used 15 vCPU-hours."]}}